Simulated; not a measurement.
{"formula": "TiS2", "space_group": "P-3m1", "property": "band gap's change with temperature", "method": {"name": "the non-adiabatic theory of Allen, Heine and Cardona, with r²SCAN's electrons and harmonic phonons from displaced atoms in a supercell", "program": "VASP 6.6.1, with our DFT code for the Born charges, the electronic permittivity and the expansion's effect on the gap; UPET 0.3.1 for the learned potentials; phonopy 4.13.0 to test the phonons; and our own scripts for the force constants, the longest polar waves, Fröhlich's estimate and the expansion", "known_error": "In our tests on tetrahedral group IV, III–V and II–VI semiconductors, 12 slopes near 300 K were typically 12% off measurement, mostly too gentle, and 15 zero-point shifts 40% off (most against the values in Miglio et al., arXiv:2011.12765), mostly too large in size, but other crystals may err far more: in LiH the method missed nearly all of the gap's measured fall from 0 to 300 K."}, "notes": ["The thermal expansion is by the quasi-harmonic approximation to first order, in the learned potential PET-OMAD, on a structure that the potential relaxed and DFT didn't. Its strains are put on the cell that is given, and DFT gives their effect on the gap.", "That expansion may be far off, as the learned potential that gives it has no dispersion, which layers, chains and molecules need.", "The phonons were calculated in one supercell, of 54 atoms and with one wave vector for its electrons, and interpolated to a mesh of 36×36×20, with a correction for longer polar waves.", "Each shift, and each change of the cell, is from the static crystal, whose atoms are at rest. A band edge's shift is positive upward in energy. The edges' wave vectors are the ground state's, and a real or warm crystal may order its valleys otherwise. Excitons, spin–orbit coupling and the phonons' anharmonicity are left out.", "The vibrations are calculated without rVV10, in the cell that was relaxed with it.", "In our tests on layered HfS₂ and MoSe₂, the gap's fall from 0 to 300 K at a fixed lattice was a fifth and a half of the measured one (PMC9502516 and PMC8978178), and the expansion made both misses larger.", "Fröhlich's binding, αħω, is what the field of the polar phonons alone would give a carrier at its band edge, and is only for comparison. Its mass is the square of the mean of √m over directions and over the edge's bands, a polar phonon's energy from the edge."], "caution": "Some of these results are doubtful; see the notes after them.", "structure": {"cell": {"a": 3.411, "c": 5.74}, "sites": [["Ti", "1a", 0, 0, 0], ["S", "2d", "1/3", "2/3", 0.2448]], "relaxed_in": "r²SCAN+rVV10", "starting_structure": "a measured one from the Crystallography Open Database"}, "values": {"slope_at_300_K_meV_per_K": null, "zero_point_shift_meV": null, "shift_at_300_K_meV": null}, "measured": ["The measured band gap is 0.3 ± 0.1 eV, an indirect gap, at an unstated temperature, by angle-resolved photoemission, on a nearly stoichiometric sample, taken here to be of the form with space group P-3m1 (Barry et al., Journal of Physics C: Solid State Physics, 1983).", "Another published value of the band gap is 0.58 eV, an indirect gap, from Γ to L, at 10 K, by angle-resolved photoemission, on a single crystal, taken here to be of the form with space group P-3m1 (Cui et al., arXiv:1008.1146, 2010).", "A measured gap includes the effects of vibrations and of spin–orbit coupling, which usually narrow it, and an optical one is lower again by the exciton's binding. Where the gap is indirect, a value that isn't said to be direct or indirect may be the lowest direct gap."], "ground_state": {"method": "r²SCAN+rVV10", "program": "our DFT code", "energy_above_hull_meV_per_atom": 0, "band_gap_eV": 0.13, "magnetic_order": "none"}, "notes_on_the_results": {"notes": ["No value is given.", "In VASP's runs for the vibrations its gap is only 0.17 eV, which is under the 0.2 eV from which we trust the theory.", "The run's numbers follow all the same, and may be far off.", "At a fixed lattice, zero-point motion moves the valence edge (at Γ) by −20 meV and the conduction edge (at L) by −18, and so the gap by +1.", "At 300 K these are −112, −2 and +110 meV.", "For comparison, the long-range field of polar phonons alone would bind a hole by 18 meV (α = 0.45, with ⟨√m⟩² = 0.29 electron masses), and an electron by 29 meV (α = 0.72, with ⟨√m⟩² = 0.75 electron masses).", "That is Fröhlich's αħω, with ε∞ = 16.1, ε₀ = 60.8 and a mean polar phonon of 41 meV.", "The phonons' mean energy is 30 meV.", "The atoms' root mean square displacements along one axis at 0 and 300 K are, in pm: S 5.0 and 9.0; Ti 5.0 and 10.6.", "The expansion changes the volume by +0.52% at 0 K and +1.99% at 300 K, by which temperature it has changed a by +0.51% and c by +0.97%.", "That would move the gap by +32 meV at 0 K and +71 meV at 300 K, with a slope of +0.194 meV/K.", "At a fixed lattice, the gap changes by +0.446 meV/K near 300 K.", "With that expansion, which is itself unsure, the gap's shifts at 0 and 300 K would be +33 and +181 meV, with a slope of +0.639 meV/K.", "None of these shifts is settled.", "Halving that mesh moves the shifts at 0 and 300 K by 4 and 3 meV, and the slope by 0.04 meV/K.", "The gap is narrower than any on which the supercell's one wave vector has been tested, so that may screen the vibrations wrongly.", "In VASP's runs for the vibrations, the gap between the wave vectors of the ground state's edges is 0.17 eV before any shift.", "The modes that slide and bend the layers are therefore rough, and so is the slope, which they feed.", "The remaining notes are on the crystal's structure and ground state.", "In r²SCAN+rVV10, a gap as narrow as this crystal's is often half the real one, or less."]}, "run_times": {"this_property": ["Our DFT code, r²SCAN single point (3 atoms, 847 k-points): 3 s on 4 vCPUs (AMD EPYC).", "Our DFT code, r²SCAN DFPT permittivity and Born charges with their ground state (3 atoms, 847 k-points, 5,808-point k-mesh for the field's response in a reduced basis): 6.7 min on 4 vCPUs (Intel Xeon).", "The learned potential PET-OMAD, relaxation, and quasi-harmonic phonons in supercells (3-atom unit cell): 42 s on 4 vCPUs (Intel Xeon).", "Our DFT code, r²SCAN+rVV10 single point, 4 runs (3 atoms, 847 k-points): 6 to 9 s each on 4 vCPUs (Intel Xeon), summing to 31 s.", "Our DFT code, r²SCAN+rVV10 single point with band energies, 6 runs (3 atoms, 450 k-points): from 6 s (bands at 6 k-points) to 9 s (bands at 232 k-points) on 4 vCPUs, summing to 42 s."]}}